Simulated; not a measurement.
{"formula": "Tl2Np2ZrSe6", "space_group": "C2/m", "property": "refractive index and optical absorption", "method": {"name": "r²SCAN+rVV10 by independent particles, moved to HSE06's gap, without excitons, local fields, phonons or spin–orbit coupling", "program": "dft", "known_error": "We have no test on magnets, and in our tests on 54 other crystals with direct gaps over 1.2 eV, it missed the refractive index measured below the gap by 3% on average."}, "notes": ["Spin–orbit coupling, which is left out, splits a partly filled f shell, and may change the gap and this spectrum markedly.", "The onsets share the error of HSE06's gap. We have no test on such magnets, and in our tests on four magnetic dioxides of actinides HSE06 missed the measured gap by 0.3 eV on average.", "Coordinates of k are in the reciprocal axes of the conventional cell.", "The remaining notes are on the crystal's structure and ground state.", "A partly filled 5f shell has several states in r²SCAN, and a calculation can end in one that is up to 0.1 eV per atom above the lowest, with another gap and another ranking of the magnetic orders.", "The ground state's moments on neptunium are the spins alone, without the orbital moments that spin–orbit coupling brings. The real moments on neptunium, and their order, may be quite different, or they may vanish.", "r²SCAN puts the filled 5f levels of neptunium too high and the empty ones too low, so the real gap may be much wider than r²SCAN's.", "With spin–orbit coupling a gap in r²SCAN+rVV10 is usually too narrow, so it needn't be nearer the real one than the gap without.", "r²SCAN+rVV10 can choose the wrong magnetic order, or give one to a crystal that really has none."], "caution": "The crystal's structure or ground state is in some doubt; see the notes after the results.", "structure": {"cell": {"a": 7.155, "b": 12.312, "c": 8.005, "beta": 107.84}, "sites": [["Tl", "4g", 0, 0.1715, 0], ["Np", "4h", 0, 0.3332, 0.5], ["Zr", "2c", 0, 0, 0.5], ["Se", "4i", 0.2401, 0, 0.2929], ["Se", "8j", 0.228, 0.1555, 0.7054]], "relaxed_in": "r²SCAN+rVV10", "starting_structure": "a calculated one from the Alexandria database"}, "values": {"refractive_index_at_long_wavelengths": 2.94, "electronic_permittivity": 8.66, "refractive_index_at_589_nm": 2.51, "refractive_index_at_589_nm_by_polarisation": {"at 3° from a": 2.39, "along b": 2.66, "nearly perpendicular to the ab plane": 3.0}, "birefringence_at_long_wavelengths": 0.439, "birefringence_at_589_nm": 0.603, "abbe_number": null, "onset_of_direct_absorption_at_1_per_μm_eV": 1.64, "onset_above_band_gap_eV": 0.54, "onset_of_direct_absorption_at_10_per_μm_eV": 1.71, "direct_absorption_at_589_nm_per_μm": 32, "efficiency_of_an_ideal_solar_cell_0.5_μm_thick_by_direct_absorption_percent": 17.6}, "ground_state": {"method": "r²SCAN+rVV10", "program": "dft", "energy_above_hull_meV_per_atom": null, "magnetic_order": "ferromagnetic", "kind_of_order_is_decided_in_this_method": false}, "notes_on_the_results": {"notes": ["Every transition is moved up by 0.80 eV, which makes the least direct gap 1.63 eV, as in HSE06. The band gap in HSE06 is 1.09 eV, and without phonons nothing is absorbed between the two.", "The transition across r²SCAN+rVV10's least direct gap, at the zone-boundary point k = (0, 1, 0), is allowed: its Kane energy 2|p|²/m is 1.11 eV, as a mean over polarisations.", "Some polarisation reaches 1 per μm at 1.63 eV, and at 2.09 eV all of them do, a spread of 0.46 eV. The first polarisation lies along b and the last perpendicular to the ab plane, 90° apart.", "Up to 9 eV, the mean ε₂, smoothed by 0.1 eV, has peaks of 9.2 at 2.0 eV, 8.3 at 3.9 eV and 9.6 at 5.8 eV.", "Light of 589 nm lies above the direct gap, so the index there is the real part of a complex one, which we haven't tested and which can change fast with the wavelength. The mean index doesn't rise from 656 nm to 486, where it is 3.55 and 2.45, so it has no Abbe number.", "Sunlight (AM1.5G) offers 44.3 mA/cm² above the band gap of 1.09 eV, of which a film 500 nm thick on a mirror, with no reflection at its front, absorbs 24.3 by direct transitions. With only the radiative loss of a perfect absorber with that gap, a film's efficiency would be 17.6%. With so indirect a gap a real film also absorbs with a phonon's help, as silicon does, and could be far more efficient.", "In a magnet one shift for all transitions is crude, and those within an ion's own shell, which colour many such crystals, are missing. With Tl and Np, spin–orbit coupling could lower the edge by anything from almost nothing to about 1.2 eV, and no value from this spectrum is corrected for that. If p, d or f levels of Tl and Np form a band edge, spin–orbit coupling mixes them, which can shrink the spread between polarisations. r²SCAN+rVV10 misplaces the f levels of Np, so the transitions from or to them are unreliable.", "The remaining notes are on the crystal's structure and ground state.", "The magnetic order is undecided, since the lowest states are too close to rank with confidence.", "A run with spin–orbit coupling can settle in several states, so it was started both afresh and from the saved density of a run without the coupling. The start from the density gives the values with the coupling, since it ended 30 meV per Np atom below the fresh start, which had a gap of 0.28 eV. These starts can't rule out a still lower state. Each run that read the density was on the DFT code, and its time includes a repeat of the run that saved it."]}, "run_times": {"this_property": ["HSE06 single point with band energies, with its SCF unconverged, 2 runs (11 atoms, 3×3×3 k-mesh, bands at 8 k-points, spin-polarised): 1.8 to 1.9 min each on 16 vCPUs.", "PBEsol+U single point, 2 runs (11 atoms, 8 k-points, spin-polarised): 8 to 79 s each on 4 vCPUs (AMD EPYC).", "PBEsol+U search for the lowest filling of the orbitals (11 atoms, 8 k-points, spin-polarised, light settings): 69 s on 4 vCPUs (AMD EPYC).", "HSE06 single point with band energies (11 atoms, 3×3×3 k-mesh, bands at 8 k-points, spin-polarised): 6.4 min on 16 vCPUs (Intel Xeon).", "r²SCAN+rVV10 single point with independent-particle optics, 2 runs (11 atoms, 162 k-points, spin-polarised): 1.7 min (1 k-point for the optics, 47 empty bands) and 18 min (88 empty bands, k·p interpolation between the k-points) on 16 vCPUs (Intel Xeon).", "Together these used 8.1 vCPU-hours."]}}